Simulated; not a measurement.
{"material": "PtTe₂ on MoTe₂", "family": "stacked monolayers of transition-metal dichalcogenides", "design": {"first": "MoTe2", "second": "PtTe2"}, "what": "The band offsets of one monolayer on another. The barrier for an electron is the second sheet's conduction edge less the first's, and for a hole the first's valence edge less the second's. Where a sheet's two faces are of different elements, the one named last faces the other sheet. A polar sheet's free structure may be given either way up. No sheet's stability was tested. Structures are Cartesian, in Å.", "method": "Each free sheet is relaxed in r²SCAN+rVV10 within its structure type, after a rough relaxation in PBEsol. Its band edges against the vacuum are HSE06's, with r²SCAN's shift by spin–orbit coupling. A slightly strained common cell, relaxed in r²SCAN+rVV10, adds the dipole that joining makes. It stands for a twisted or incommensurate stack, on which the spacing and binding depend. The sheets' mixing of states and screening of each other are left out, as are excitons, and an alloy is one ordered cell. All is in VASP, without spin polarisation.", "check_against_measurements": {"summary": "Five measured barriers for electrons, all between dichalcogenides of Mo, W or Pt, were missed by 0.07 eV on average, and the difference between two that share a sheet by 0.13 eV, against 0.29 for predicting no change. Three are differences of excitons' energies that neglect their binding, so are probably too small (Baranowski 2017, Catanzaro 2023, Zhao 2024), one is converted from a valence offset (Li 2021, with Goryca 2019's gaps), and the only one from tunnelling spectra was missed by 0.26 eV (Zhang 2025). No polar sheet, no sheet of Zr, Hf or Pd, and no gap or binding energy was checked.", "properties": {"barrier for electrons": {"bar": "missed, with only five measured junctions and four independent changes, where it asks for six of each (their error in a change was 0.13 eV, against 0.29 for predicting none)", "least_change_taken_as_resolved": "0.3 eV"}}, "failed": {"barrier for holes": "an error in a change of 1.12 eV, against a bar of 0.35 and 1.07 for predicting no change, mostly through three doubtful measurements among nine"}}, "caution": "Some of these results are doubtful; see the notes after them.", "first": {"name": "MoTe2", "formula": "MoTe2", "structure_type": "trigonal prisms, like MoS₂", "edges_against_the_facing_vacuum_eV": {"r2SCAN": {"valence": -5.036, "conduction": -3.867}, "HSE06": {"valence": -5.216, "conduction": -3.713}, "HSE06_with_spin_orbit_shift": {"valence": -5.084, "conduction": -3.716}}, "edges_in_this_cell's_zone": ["K", "K"], "gap_eV": 1.367, "least_direct_gap_eV": 1.367, "vacuum_rise_from_far_to_facing_side_eV": 0.0, "before_relaxing": {"symbols": ["Te", "Mo", "Te"], "cell": [[3.5894, 0.0, 0.0], [-1.7947, 3.108512, 0.0], [0.0, 0.0, 17.58497]], "positions": [[0.0, 2.072341, 7.0], [0.0, 0.0, 8.792485], [0.0, 2.072341, 10.58497]]}, "relaxed": {"symbols": ["Te", "Mo", "Te"], "cell": [[3.542262, 0.0, 0.0], [-1.771131, 3.067689, 0.0], [0.0, 0.0, 17.591053]], "positions": [[-0.0, 2.045126, 7.0], [-0.0, 0.0, 8.795526], [-0.0, 2.045126, 10.591053]]}}, "second": {"name": "PtTe2", "formula": "PtTe2", "structure_type": "octahedra, like CdI₂", "edges_against_the_facing_vacuum_eV": {"r2SCAN": {"valence": -4.886, "conduction": -4.085}, "HSE06": {"valence": -4.987, "conduction": -3.945}, "HSE06_with_spin_orbit_shift": {"valence": -4.587, "conduction": -3.94}}, "edges_in_this_cell's_zone": ["Γ", "0.79 Å⁻¹ from Γ"], "gap_eV": 0.646, "least_direct_gap_eV": 1.376, "vacuum_rise_from_far_to_facing_side_eV": 0.0, "before_relaxing": {"symbols": ["Te", "Pt", "Te"], "cell": [[3.9182, 0.0, 0.0], [-1.9591, 3.393261, 0.0], [0.0, 0.0, 17.092035]], "positions": [[0.0, 2.262174, 7.0], [0.0, 0.0, 8.546017], [1.9591, 1.131087, 10.092035]]}, "relaxed": {"symbols": ["Te", "Pt", "Te"], "cell": [[3.96068, 0.0, 0.0], [-1.98034, 3.43005, 0.0], [0.0, 0.0, 16.809308]], "positions": [[-0.0, 2.2867, 7.0], [-0.0, 0.0, 8.404654], [1.98034, 1.14335, 9.809308]]}}, "alignment": "type I, with both carriers lowest in PtTe₂", "barriers_from_first_into_second_eV": {"electron": -0.11, "hole": -0.611}, "stack": {"principal_strains": [[-0.0157, -0.0157], [0.0165, 0.0165]], "spacing_A": 3.832, "rigid_binding_meV_per_A2": 15.61, "rise_of_second_sheet_by_the_dipole_eV": 0.114, "before_relaxing": {"symbols": ["Te", "Mo", "Te", "Te", "Mo", "Te", "Te", "Mo", "Te", "Te", "Mo", "Te", "Te", "Pt", "Te", "Te", "Pt", "Te", "Te", "Pt", "Te"], "cell": [[6.973215, 0.0, 0.0], [-3.486607, 6.038981, 0.0], [0.0, 0.0, 23.982361]], "positions": [[0.0, 2.012994, 7.0], [0.0, 0.0, 8.795526], [0.0, 2.012994, 10.591053], [-1.743303, 5.032484, 7.0], [-1.743303, 3.019491, 8.795526], [-1.743303, 5.032484, 10.591053], [3.486607, 2.012994, 7.0], [3.486607, 0.0, 8.795526], [3.486607, 2.012994, 10.591053], [1.743304, 5.032484, 7.0], [1.743304, 3.019491, 8.795526], [1.743304, 5.032484, 10.591053], [2.634405, 0.17, 16.982361], [3.796607, 2.182994, 15.577707], [1.472203, 2.182994, 14.173053], [-0.852202, 2.182994, 16.982361], [0.31, 4.195988, 15.577707], [-2.014405, 4.195988, 14.173053], [2.634405, 4.195988, 16.982361], [0.31, 0.17, 15.577707], [4.95881, 0.17, 14.173053]]}, "relaxed": {"symbols": ["Te", "Mo", "Te", "Te", "Mo", "Te", "Te", "Mo", "Te", "Te", "Mo", "Te", "Te", "Pt", "Te", "Te", "Pt", "Te", "Te", "Pt", "Te"], "cell": [[6.973215, 0.0, 0.0], [-3.486607, 6.038981, 0.0], [0.0, 0.0, 24.220245]], "positions": [[-0.000721, 2.013115, 7.00015], [-0.001515, 0.000661, 8.816452], [-0.005003, 2.013196, 10.638949], [-1.743138, 5.033072, 7.0], [-1.744012, 3.020737, 8.817773], [-1.740879, 5.039057, 10.630175], [3.486738, 2.013182, 7.000495], [3.489169, 0.001357, 8.816926], [3.487985, 2.013829, 10.644157], [1.743326, 5.03157, 7.000057], [1.742653, 3.016329, 8.817977], [1.744308, 5.025204, 10.635255], [2.633216, 0.167942, 17.220245], [3.796376, 2.182872, 15.850719], [1.479152, 2.184687, 14.465713], [-0.850249, 2.182995, 17.218918], [0.310375, 4.195559, 15.842086], [-2.017161, 4.186213, 14.472886], [2.633862, 4.198137, 17.219718], [0.310072, 0.170247, 15.839792], [4.955095, 0.177879, 14.468537]]}}, "notes_on_the_results": {"warnings": ["One barrier is too near zero for this method to settle the type of alignment."]}, "run_times": ["r²SCAN+rVV10 relaxation of a free sheet in VASP, on 9×9 k-points (3 atoms): 271 s on 16 vCPUs (Intel Xeon).", "r²SCAN and HSE06 bands of a free sheet in VASP, on 18×18 k-points (3 atoms): 262 s on 16 vCPUs (Intel Xeon).", "r²SCAN bands of a free sheet with spin–orbit coupling in VASP, on 36×36 k-points (3 atoms): 440 s on 16 vCPUs (Intel Xeon).", "r²SCAN+rVV10 relaxation of a free sheet in VASP, on 8×8 k-points (3 atoms): 242 s on 16 vCPUs (AMD EPYC).", "r²SCAN and HSE06 bands of a free sheet in VASP, on 12×12 k-points (3 atoms): 158 s on 16 vCPUs (Intel Xeon).", "r²SCAN bands of a free sheet with spin–orbit coupling in VASP, on 24×24 k-points (3 atoms): 163 s on 16 vCPUs (Intel Xeon).", "r²SCAN+rVV10 search for the stack's spacing in VASP, on 3×3 k-points (21 atoms): 494 s on 16 vCPUs (Intel Xeon).", "r²SCAN+rVV10 relaxation of the stack in VASP, on 3×3 k-points (21 atoms): 785 s on 16 vCPUs (Intel Xeon).", "r²SCAN+rVV10 energy and dipole of the stack in VASP, on 3×3 k-points (21 atoms): 147 s on 16 vCPUs (AMD EPYC).", "r²SCAN+rVV10 energy and dipole of the stack's lower sheet in VASP, on 3×3 k-points (12 atoms): 101 s on 16 vCPUs (AMD EPYC).", "r²SCAN+rVV10 energy and dipole of the stack's upper sheet in VASP, on 3×3 k-points (9 atoms): 89 s on 16 vCPUs (AMD EPYC)."]}